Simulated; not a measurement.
{"formula": "Zr4AlSnN2", "space_group": "P-6m2", "property": "optical response and colour of a metal", "method": {"name": "r²SCAN", "program": "dft", "known_error": "In our tests on 21 metals, its reflectance near 633 nm missed the measured one by 4 percentage points in the median, but by 19 to 28 in copper, TiN and AuAl₂, and in an earlier test by 38 in VN."}, "notes": ["The spectrum is that of independent particles, without local fields or spin–orbit coupling. The free electrons' damping isn't calculated, but taken as 0.1 eV. The transitions between bands are smeared by 0.1 eV, and their lifetimes, which would smooth peaks and dips, are left out.", "A reflectance is a flat surface's at normal incidence, and the colour is that of its mirror reflection in daylight. They and ε are means over polarisations. The film is free-standing and has that mean ε, and the sunlight is AM1.5G. The sphere is far smaller than the wavelength, and a value for a range is a mean over photon energy. The dip is the lowest clear local minimum from 390 to 750 nm, and its place is only rough.", "The lowest plasmon is taken as the first energy at which ε₁ rises through zero with an ε₂ under 2, or under 5 if that zero is sharp. The strongest peak of energy loss can lie far higher. Over 8 eV ε₁ often grazes zero, so the plasmon can be many eV wide, and another zero could have counted. Its energy hasn't been tested against measurement."], "structure": {"cell": {"a": 3.269, "c": 14.537}, "sites": [["Zr", "2g", 0, 0, 0.3345], ["Zr", "2h", "1/3", "2/3", 0.1592], ["Al", "1a", 0, 0, 0], ["Sn", "1d", "1/3", "2/3", 0.5], ["N", "2i", "2/3", "1/3", 0.2455]], "relaxed_in": "r²SCAN", "starting_structure": "a calculated one from the Open Quantum Materials Database"}, "values": {"unscreened_plasma_energy_of_free_electrons_eV": 4.26, "least_unscreened_plasma_energy_over_polarisations_eV": 2.87, "polarisation_of_plasmon_and_onset": "across c", "lowest_plasmon_eV": 14.8, "interband_onset_eV": null, "reflectance_percent": {"450 nm": 55, "550 nm": 54, "633 nm": 49, "650 nm": 49}, "permittivity_at_633_nm": {"ε1": 4.5, "ε2": 19}, "dip_in_reflectance": {"wavelength_nm": 670, "reflectance_percent": 49}, "interband_ε2": {"0.5 eV": 50, "0.75 eV": 34, "1 eV": 33, "1.25 eV": 25, "1.5 eV": 19, "2 eV": 19, "3 eV": 15, "5 eV": 7.4}, "colour_CIELAB": {"L*": 78, "a*": -2, "b*": -2, "C*": 3}, "sunlight_absorbed_by_an_opaque_piece_percent": 43, "daylight_through_a_10_nm_film_percent": 21, "width_of_hyperbolic_range_eV": 0.0, "absorption_of_a_small_sphere_in_water_um2_per_um3": {"400 to 700 nm": 13, "700 to 1350 nm": 6.0}, "mean_interband_ε2_from_800_to_2500_nm": 31}, "ground_state": {"method": "r²SCAN", "program": "dft", "energy_above_hull_meV_per_atom": 91, "magnetic_order": "none"}, "notes_on_the_results": {"notes": ["The free electrons' plasma energy is 4.26 eV (4.8 across c and 2.9 along c). The plasmon is given for light polarised across c, where the crystal conducts best. That polarisation's ε₁ first rises through zero at 1.63 eV, but with an ε₂ of 18 that is too damped to count as a plasmon. The lowest zero that is sharp, or has little loss, is the plasmon at 14.80 eV.", "Up to 8 eV, the mean ε₂ of the transitions between bands has a local peak of 9.5 at 5.5 eV. For light polarised across c, the ε₂ of the transitions between bands is already over 1 at 0.3 eV, the lowest energy that is looked at, so no onset is given. A clear window, in which it stays under 1 just above the plasmon, is looked for only where the plasmon lies under 5 eV.", "At 633 nm, depending on the polarisation, it reflects 51% across c and 46% along c, a contrast of 5 points.", "The absorption of a small sphere of it in water has no strong, clear peak between 0.5 and 5 eV, but rises to 52 μm² per μm³ by 5 eV. The sphere's plasmon needs ε₁ near −3.5 and a small ε₂.", "From 4.01 eV to 4.88 eV, ε₁ is negative for one polarisation and positive for another, and that is the widest of several such stretches. But to count as hyperbolic it has to be larger in size than ε₂ in both, and no such range is 0.05 eV wide. Within that stretch it comes nearest at 4.51 eV, where ε is −1.7 + 7.6i across c and 1.4 + 6.6i along c."]}, "run_times": {"this_property": ["r²SCAN single point with independent-particle optics (8 atoms, 507 k-points, 100 bands, k·p interpolation between the k-points): 62 s on 4 vCPUs (AMD EPYC)."]}}